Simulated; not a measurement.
{"formula": "K2SiSeS2", "space_group": "C2/m", "property": "band gap", "method": {"name": "HSE06, without phonons or spin–orbit coupling, but for the values that name the coupling", "program": "dft", "known_error": "In our tests on 150 semiconductors to which it gave 1 to 4 eV, HSE06 missed the measured gap by 0.3 eV on average, and was up to about 1 eV too narrow in ionic ones."}, "notes": ["Coordinates of k are in the reciprocal axes of the conventional cell."], "values": {"band_gap_eV": 3.53, "gap_type": "indirect", "valence_top_at": "Γ", "conduction_bottom_at": "zone-boundary point k = (1, 0, −0.5)", "least_direct_gap_eV": 3.58, "least_direct_gap_at": "zone-boundary point k = (1, 0, −0.5)", "band_gap_with_spin_orbit_eV": 3.53}, "structure": {"cell": {"a": 13.222, "b": 6.685, "c": 9.328, "beta": 125.61}, "sites": [["K", "4i", 0.0875, 0, 0.362], ["K", "4i", 0.32, 0, 0.2], ["Si", "4i", 0.3835, 0, 0.819], ["Se", "4i", 0.1994, 0, 0.7761], ["S", "4g", 0, 0.2578, 0], ["S", "4i", 0.3832, 0, 0.5968]], "relaxed_in": "r²SCAN+rVV10", "starting_structure": "a calculated one, made by putting other elements into a structure from the Materials Project or the Crystallography Open Database and relaxing it with the learned potential PET-OMat"}, "ground_state": {"method": "r²SCAN+rVV10", "program": "dft", "energy_above_hull_meV_per_atom": 3, "band_gap_eV": 2.86, "magnetic_order": "none"}, "notes_on_the_results": {"notes": ["Spin–orbit coupling doesn't change the gap in r²SCAN on this structure, and so is taken not to change HSE06's."]}, "run_times": {"this_property": ["HSE06 single point with band energies (12 atoms, 36 k-points, bands at 4 k-points): 26 s on 16 vCPUs (AMD EPYC).", "r²SCAN single point, 2 runs (12 atoms): 9 s (36 k-points) and 15 s (120 k-points) on 4 vCPUs (AMD EPYC).", "r²SCAN single point with band energies (12 atoms, 36 k-points, bands at 76 k-points): 9 s on 16 vCPUs (AMD EPYC).", "r²SCAN single point with band energies, 2 runs (12 atoms, 36 k-points, bands at 22 k-points): 10 to 15 s each on 4 vCPUs (AMD EPYC).", "r²SCAN+SOC single point with band energies (12 atoms, 36 k-points, with a search for the band edges over many further k-points): 9 s on 16 vCPUs (AMD EPYC).", "Together these used 15 vCPU-minutes.", "Of these, the runs added for a study of the band edges with spin–orbit coupling (methods run: r²SCAN, r²SCAN+SOC) used 8.1 vCPU-minutes.", "A calculation may also rest on runs that weren't added for it."]}}